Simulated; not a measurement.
{"formula": "Fe2Rh4Pt3", "space_group": "P-1", "property": "plasma frequency and Fermi velocity", "method": {"name": "r²SCAN", "program": "The DFT code and BoltzTraP2 26.3.1", "known_error": "In our tests on 28 metals, its plasma frequencies missed the measured ones by 13% in the median and were mostly too high, most of all in the magnets Fe and FeSn, at 1.7 and 2.6 times the measured."}, "notes": ["The sums over the Fermi surface are at 300 K, without spin–orbit coupling. The plasma frequency is Drude's, unscreened. All electrons are taken to have one mean free path λ, which isn't calculated. Correlations that make electrons heavier are left out.", "These are the figures of the magnetic order that is given, and can change much with that order.", "The remaining notes are on the crystal's structure and ground state.", "r²SCAN puts the magnetic metals Cr, Fe and Co too low in energy beside many of their compounds, so one that has been made can seem unstable, most of all where that element is among its competing phases.", "r²SCAN can give a metal moments that are too large, or that the real one lacks, and can choose the wrong order."], "caution": "Some of these results are doubtful; see the notes after them.", "structure": {"cell": {"a": 4.67, "b": 4.708, "c": 6.606, "alpha": 89.48, "beta": 89.15, "gamma": 60.57}, "sites": [["Fe", "2i", 0.3263, 1.0004, 0.3301], ["Rh", "2i", 0.3378, 0.3313, 1.0002], ["Rh", "2i", 0.3461, 0.6703, 0.6621], ["Pt", "1a", 0, 0, 0], ["Pt", "2i", 0.012, 0.3255, 0.6616]], "relaxed_in": "r²SCAN", "starting_structure": "a calculated one from the Alexandria database"}, "values": {"plasma_frequency_eV": 3.18, "rms_fermi_velocity_1e5_m_per_s": 2.21, "resistivity_times_mean_free_path_1e-16_ohm_m2": 12.0, "lowest_plasma_frequency_eV": 2.88, "highest_plasma_frequency_eV": 3.57, "resistivity_times_mean_free_path_along_best_axis_1e-16_ohm_m2": 10.1, "resistivity_times_mean_free_path_along_worst_axis_1e-16_ohm_m2": 13.9}, "ground_state": {"method": "r²SCAN", "program": "dft", "energy_above_hull_meV_per_atom": 77, "magnetic_order": "antiferromagnetic"}, "notes_on_the_results": {"notes": ["The plasma frequency is 3.57 eV at 25° from a, 3.05 at 9° from [01−1] and 2.88 at 25° from the normal to the ac plane, with a root mean square of 3.18. On their own k-mesh, these sums have 1.11 states per eV and atom at the Fermi level.", "The resistivity times λ is 10.1 × 10⁻¹⁶ Ω m² at 18° from [101], 12.7 at 13° from [10−1] and 13.9 at 13° from the normal to the ac plane, with a harmonic mean of 12.0.", "These figures aren't quite converged: between the two densest k-meshes that were used, the lowest, the middle and the highest plasma frequency differ by 0.09, 0.09 and 0.15 eV, and their root mean square by 3%.", "A check of the slopes at some points suggests that the interpolation makes the plasma frequency about 5% too low."]}, "run_times": {"this_property": ["r²SCAN single point with band energies, 60 runs (18 atoms, 396 k-points, spin-polarised): from 1.7 min (bands at 160 k-points) to 3.6 min (bands at 294 k-points) on 16 vCPUs (AMD EPYC), summing to 2.4 h.", "BoltzTraP2, band interpolation and Boltzmann transport, 3 runs (18 atoms, 32 bands): from 7 s (152 irreducible k-points) to 17 s (1,204 irreducible k-points) on 4 vCPUs (AMD EPYC), summing to 32 s.", "BoltzTraP2, band interpolation and Boltzmann transport, 2 runs (18 atoms, 32 bands): 54 s (3,530 irreducible k-points) and 4.7 min (10,082 irreducible k-points) on 32 vCPUs.", "Together these used 41 vCPU-hours."]}}